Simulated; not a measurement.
{"formula": "Ca5Al2Sb6", "space_group": "Pbam", "property": "Mössbauer parameters", "of": {"nucleus": "121Sb"}, "method": {"name": "r²SCAN+rVV10", "program": "dft", "known_error": "In our tests its isomer shifts missed 16 measured ones by 0.5 mm/s on average, and its quadrupole couplings missed 83 measured ones of various elements, three of them Sb's, by 10% in the median."}, "notes": ["The parameters are for atoms at rest. Velocities are for the γ ray of 37.13 keV. The coupling is eQVzz, for the ground level's tabulated quadrupole moment Q of −543 mb (Stone, IAEA, INDC(NDS)-0833, 2021). A site's number counts its element's sites in the structure's order.", "The isomer shift is against InSb, from the density at the nucleus by a straight line that is fitted to the measured shifts of 16 sites. In our tests that line put InSb itself at +0.47 mm/s, and not at zero. How well it ranks similar crystals hasn't been tested.", "Spin–orbit coupling is left out, which can move the gradients at and beside Sb. In our tests it moved some heavy elements' by next to nothing, and Bi's in Bi₂Se₃ by over half."], "caution": "The crystal's structure or ground state is in some doubt; see the notes after the results.", "values": {"sites": {"Sb1": {"isomer_shift_mm_per_s": 0.99, "quadrupole_coupling_mm_per_s": 9.44, "Vzz_1e21_V_per_m2": -21.5, "asymmetry": 0.58, "Vzz_axis": "at 85° to its shortest bond (to Al)"}, "Sb2": {"isomer_shift_mm_per_s": 0.5, "quadrupole_coupling_mm_per_s": -17.39, "Vzz_1e21_V_per_m2": 39.7, "asymmetry": 0.54, "Vzz_axis": "towards a neighbouring Sb"}, "Sb3": {"isomer_shift_mm_per_s": 1.28, "quadrupole_coupling_mm_per_s": -6.6, "Vzz_1e21_V_per_m2": 15.1, "asymmetry": 0.46, "Vzz_axis": "towards a neighbouring Al"}}, "mean_isomer_shift_mm_per_s": 0.93}, "structure": {"cell": {"a": 12.033, "b": 14.018, "c": 4.456}, "sites": [["Ca", "2a", 0, 0, 0], ["Ca", "4g", 0.0922, 0.2477, 0], ["Ca", "4g", 0.1742, 0.513, 0], ["Al", "4h", 0.169, 0.7117, 0.5], ["Sb", "4g", 0.1612, 0.8212, 0], ["Sb", "4h", 0.0241, 0.4002, 0.5], ["Sb", "4h", 0.1562, 0.0939, 0.5]], "relaxed_in": "r²SCAN+rVV10", "starting_structure": "a calculated one from the Materials Project"}, "ground_state": {"method": "r²SCAN+rVV10", "program": "dft", "energy_above_hull_meV_per_atom": 0, "magnetic_order": "none"}, "notes_on_the_results": {"notes": ["By Löwdin's projections, Sb1's valence shell holds 1.52 s and 3.90 p electrons, of which the p orbital along the axis of Vzz holds 1.49 electrons, and the two across it 1.20 each on average; Sb2's valence shell holds 1.57 s and 3.81 p electrons, of which the p orbital along the axis of Vzz holds 0.98 electrons, and the two across it 1.42 each on average; Sb3's valence shell holds 1.54 s and 4.10 p electrons, of which the p orbital along the axis of Vzz holds 1.22 electrons, and the two across it 1.44 each on average. These counts move charge from anions to cations, so they compare only between sites with like neighbours, and to about 0.03 electron. In our tests such counts followed large changes of a gradient, but not always those of about 10%. In a few test crystals an s electron was worth about −19 mm/s of shift, and a p electron +1.", "The remaining notes are on the crystal's structure and ground state.", "The ground state's band edges weren't searched for again with spin–orbit coupling, so its gap with that may be too wide.", "In r²SCAN+rVV10, a gap as narrow as this crystal's is often half the real one, or less."]}, "run_times": {"this_property": ["r²SCAN+rVV10 single point with electric field gradients (26 atoms, 81 k-points): 21 s on 16 vCPUs (AMD EPYC).", "r²SCAN+rVV10 single point (26 atoms, 81 k-points): 32 s on 16 vCPUs (AMD EPYC).", "Together these used 14 vCPU-minutes."]}}